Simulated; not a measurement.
{"property": "migration barrier, by several methods", "host": "Al2O3", "host_structure": "corundum", "defect": "interstitial Mo", "charge": 2, "unpaired_electrons": 2, "definition": "The highest point of the lowest path that was found on which the guest can travel without end in at least one direction, counted from the defect's lowest form (a form is a relaxed local minimum), at a fixed charge and spin. As for diffusion in equilibrium, the path needn't pass through that form, though a guest that starts there has to get out of it first. The guest may take a host atom's site while that atom stays beside it (within 3.3 Å for the lowest form, unless the path has a lower one, and about 4.7 Å on the way, or 0.3 Å more in the larger cell). It leaves out the energy to form the defect, and any trapping at others. That path is r²SCAN's, for travel along [0 0 1]. A rough first look in r²SCAN tried the charges +6, +5, +4, +3 and +2. This one was taken as the lowest of those over part of the gap. It needn't be the stable one at a given Fermi level.", "in_every_method": "The structures are r²SCAN's, in fixed supercells on the host's r²SCAN lattice, and the other methods' values are at those. A method shares the doubts of those that it builds on. There is no zero-point, thermal or spin–orbit term, and the two functionals have no added dispersion term. The number of unpaired electrons is held. A charged cell has a uniform background, and no correction, which would nearly cancel in a barrier.", "check_against_measurements": "The only measured barriers of interstitials in oxides were of H, Li and He in TiO₂, SnO₂ and In₂O₃. The methods agreed far better with each other than with those. The search can miss a lower form or path, which no later method would mend, and a measured barrier can include trapping or be along a harder direction.", "methods": [{"method": "r²SCAN", "program": "dft", "how": "Plane-wave PAW DFT, on the host's r²SCAN lattice, with the supercell fixed and all atoms free. Forms were relaxed from many starts and joined by climbing-image elastic bands, in r²SCAN at 420 eV, in 80 sites with one mean-value k-point. The search then went on from its low forms and hops in 270 sites with the Γ point. In all it took 224 relaxations and 197 bands in r²SCAN. r²SCAN's barrier is from single points on the deciding structures, at 520 eV with one mean-value k-point. Those runs were made earlier, and aren't among the times below.", "known_error": "It missed 5 measured barriers in oxides by 0.42 eV on average (at worst 1.16 too low).", "doubts": ["Some of these results are doubtful; see the notes after them."], "barrier_eV": 3.48, "notes_on_the_results": {"doubts": ["1 of the search's elastic bands or relaxations gave no result, which could hide a lower path."]}}, {"method": "HSE06", "program": "dft", "how": "r²SCAN's value, plus the change from r²SCAN to HSE06 in self-consistent single points, in 80 sites at 520 eV with one mean-value k-point.", "known_error": "It missed 5 measured barriers in oxides by 0.44 eV on average (at worst 1.17 too low).", "barrier_eV": 3.43}, {"method": "RPA+ on r²SCAN's orbitals", "program": "dft", "how": "r²SCAN's value, plus the change from r²SCAN to exact exchange with random-phase correlation and a local short-range correction, evaluated once on r²SCAN's orbitals. That is for the whole cell of 80 sites at 500 eV, without the cores' correlation, at the one k-point (½, ½, 0).", "known_error": "It missed 5 measured barriers in oxides by 0.47 eV on average (at worst 1.16 too low). Another k-point moved its change by up to 0.24 eV in a test with a small gap, and by 0.03 or less in four others.", "barrier_eV": 3.54, "each_run_with_its_scf": ["10.9 minutes on 32 vCPUs, with 18 GiB", "7.8 minutes on 32 vCPUs, with 18 GiB"]}, {"method": "RPA+ on HSE06's orbitals", "program": "dft", "how": "HSE06's value, plus the change from HSE06 to exact exchange with random-phase correlation and a local short-range correction, evaluated once on HSE06's orbitals. That is for the whole cell of 80 sites at 500 eV, without the cores' correlation, at the one k-point (½, ½, 0).", "known_error": "It missed 5 measured barriers in oxides by 0.47 eV on average (at worst 1.16 too low). Other k-points moved its change by up to 0.05 eV in five hops in Si and Ge.", "barrier_eV": 3.5, "each_run_with_its_scf": ["12.6 minutes on 32 vCPUs, with 26 GiB", "11.2 minutes on 32 vCPUs, with 26 GiB"]}, {"method": "CCSD(T) embedded in RPA+", "program": "dft", "how": "The value in RPA+ on HSE06's orbitals, plus the change when coupled cluster with singles, doubles and perturbative triples replaces it for a region around the defect, in the same cell and at the same k-point. It keeps about 8 to 11 virtual natural orbitals for each occupied one, with an MP2 correction for more. The rest of the crystal stays in RPA+.", "known_error": "It missed 5 measured barriers in oxides by 0.46 eV on average (at worst 1.13 too low). A larger region or more virtual orbitals moved it by up to 0.03 eV in five simple closed-shell hops.", "why_null": "It wasn't run, since a region of whole shells, with all the nearest neighbours of the atoms that change, would have over about 33 occupied orbitals, the limit that was set for these machines' memory.", "barrier_eV": null}], "structures": {"about": "r²SCAN's places in the smaller cell, in Å, of the atoms near the change, at the minimum and then at the saddle, where like atoms are paired by nearness. The saddle needn't lie beside the minimum, so the arrows needn't show a single hop, and an atom's periodic image may be nearer to the guest than the place that is shown.", "unit_cell_ang": [[4.759, 0.0, 0.0], [-2.379, 4.121, 0.0], [0.0, 0.0, 12.995]], "supercell_ang": [[4.759, 8.242, 0.0], [-4.759, 8.242, 0.0], [0.0, -5.495, 8.663]], "atoms": ["Mo 0.00 0.00 0.00 → -0.10 0.17 0.91", "Al 0.00 0.00 2.29 → 2.37 -1.39 2.18", "O 1.75 0.07 1.11 → 1.93 -0.10 1.04", "O -1.48 0.03 3.31 → -1.49 0.01 3.27", "O 0.76 1.27 3.31 → 0.80 1.32 3.30", "O 0.71 -1.29 3.31 → 0.93 -1.40 3.32", "O 1.44 -2.74 1.08 → 1.60 -2.68 1.10", "O 3.11 -2.85 3.25 → 3.12 -2.72 3.25", "O 3.30 -0.01 3.24 → 3.21 -0.08 3.24", "O -0.94 1.48 1.11 → -1.13 1.79 1.10", "O 4.07 -1.49 1.08 → 3.97 -1.45 1.10", "O -0.82 -1.55 1.11 → -0.75 -1.74 1.07", "O -1.75 -0.07 -1.11 → -1.64 -0.08 -1.04", "O 0.94 -1.48 -1.11 → 0.91 -1.44 -1.16", "O 0.82 1.55 -1.11 → 0.73 1.41 -0.96", "Al 0.00 0.00 -2.29 → -0.01 -0.01 -1.97", "Al 2.40 -1.38 4.10 → 2.37 -1.40 4.48", "Al 2.46 -1.44 0.25 → 2.43 -1.41 -0.15", "Al 0.00 0.00 4.75 → 0.01 0.02 4.37", "Al -0.01 -2.77 2.42 → -0.05 -2.75 2.45", "Al 2.40 1.38 2.42 → 2.35 1.44 2.45", "Al -2.40 1.39 2.42 → -2.35 1.36 2.45", "Al 0.02 2.85 0.25 → 0.00 2.88 0.23", "Al 4.76 -2.75 2.42 → 4.83 -2.77 2.42", "Al 2.38 -4.11 1.92 → 2.37 -4.22 1.90", "Al -2.48 -1.41 0.25 → -2.39 -1.39 0.25", "Al 4.77 -0.01 1.92 → 4.83 0.05 1.91", "Al -2.46 1.44 -0.25 → -2.44 1.47 -0.27", "Al -0.02 -2.85 -0.25 → -0.04 -2.81 -0.27", "Al 2.48 1.41 -0.25 → 2.45 1.36 -0.24", "O -3.09 0.12 1.08 → -3.08 0.13 1.08", "O 1.65 2.62 1.08 → 1.66 2.60 1.09", "O 4.01 -3.98 1.08 → 4.02 -3.93 1.09", "O 0.94 -4.12 3.22 → 0.94 -4.09 3.25", "O 5.49 -1.26 3.25 → 5.47 -1.25 3.23", "O -1.44 2.74 -1.09 → -1.45 2.79 -1.14", "O -1.65 -2.62 -1.09 → -1.67 -2.62 -1.08", "O 3.09 -0.12 -1.09 → 3.12 -0.09 -1.21", "O 3.85 1.38 1.08 → 3.84 1.36 1.10"]}, "run_times": ["r²SCAN single point, in the DFT code, 2 runs (81 atoms): 9 to 15 s each on 16 vCPUs (AMD EPYC).", "HSE06 single point, in the DFT code, 2 runs (81 atoms): 39 to 71 s each on 16 vCPUs (AMD EPYC).", "RPA+ single point on r²SCAN's orbitals, in the DFT code, 2 runs (81 atoms): 468 to 658 s each on 32 vCPUs (AMD EPYC).", "RPA+ single point on HSE06's orbitals, in the DFT code, 2 runs (81 atoms): 674 to 758 s each on 32 vCPUs (AMD EPYC)."]}